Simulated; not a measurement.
{"formula": "ZnBeSi2N4", "space_group": "I-4", "property": "point defect", "of": {"defect": "Zn vacancy"}, "method": {"name": "r²SCAN supercell at one k-point, searched from several starting structures in PBEsol, corrected for its size, and set against HSE06's band edges", "program": "VASP 6.6.1, with our DFT code for the band edges and the permittivity, and pydefect 0.10.1 for the correction", "known_error": "This sort of defect wasn't checked systematically, but donors' levels deeper than 0.1 eV were 0.4 eV from measured ones on average, and anion vacancies' 0.6 eV, and localised holes were up to 0.8 eV too deep; formation energies were 0.5 eV off for Schottky and Frenkel pairs, nearly all in halides, and a like calculation of neutral oxygen vacancies was 0.8 eV off."}, "notes": ["Charges from +4 to −2 were calculated, in a supercell of 96 atoms whose images lie 9.9 Å apart. There, at one mean-value k-point, away from Γ, VASP relaxed 41 defect structures with PBEsol, and then, with r²SCAN, the best at each charge that the defect held. A relaxation stops, often at its first step in the second functional, once it is predicted to gain under 4 meV more in the first or 8 meV in the second, and that gain is counted. One that runs out of steps may have up to 50 meV left. The size correction (after Kumagai and Oba) uses a static permittivity of 8.7 to 9.1 by axis.", "Aligned by the mean electrostatic potential, HSE06's valence-band top lies 0.75 eV below r²SCAN's, and its conduction-band bottom 0.01 eV below r²SCAN's, whose gap is 4.04 eV with the supercell's settings. Unless it is said below, a deep level stays put while those edges move, so its depth changes by that edge's shift.", "At a charge of 0 or above, the vacancy's holes can bond the anions around it in many ways. So further starting structures brought those anions together, or moved one towards the empty site. The most promising new structures, if any, were also relaxed in r²SCAN, and count where it finds them clearly lower. A still lower one isn't ruled out.", "The remaining notes are on the crystal's structure and ground state.", "The gap in r²SCAN is typically 20 to 30% too narrow, by our tests."], "caution": "Some of these results are doubtful; see the notes after them.", "values": {"host_band_gap_eV": 4.79, "stable_charges": null, "transition_levels": [{"charges": "+1/0", "above_valence_band_eV": null, "below_conduction_band_eV": null}, {"charges": "0/-1", "above_valence_band_eV": null, "below_conduction_band_eV": null}, {"charges": "-1/-2", "above_valence_band_eV": 2.2, "below_conduction_band_eV": 2.58, "kind": "hole localised at the defect"}], "formation_energy_with_fermi_level_at_valence_band_top_eV": {"+4": 3.79, "+2": 4.54, "+1": null, "0": null, "-1": 6.49, "-2": 8.69}, "formation_energy_with_fermi_level_in_mid_gap_eV": 3.91, "growth_for_these_energies": {"favours_the_defect": "most", "chemical_potentials_from_elements_at_0_K_eV": {"Zn": -0.19}, "in_equilibrium_with": ["the phases into which the crystal would decompose, in its place", "N₂ gas at 1000 K and 1 bar", "solid ZnSiN₂ from the Materials Project", "solid Si₃N₄ from the Materials Project"]}, "opposite_growth": {"chemical_potentials_from_elements_at_0_K_eV": {"Zn": 0.0}, "in_equilibrium_with": ["the phases into which the crystal would decompose, in its place", "elemental Zn"], "adds_to_formation_energy_eV": 0.19}, "unpaired_electrons": {"+1": 1, "0": 2, "-1": 1, "-2": 0}, "capture_of_a_carrier": {"charge_before": -1, "captures": "electron", "zero_phonon_line_eV": 2.58, "relaxation_energy_eV": 0.78, "mean_phonon_energy_meV": 91, "huang_rhys_factor": 8.6, "classical_barrier_to_nonradiative_capture_eV": 1.05, "emission_peak_if_radiative_eV": 1.81, "emission_width_at_300_K_eV": 0.64}}, "structure": {"cell": {"a": 4.24, "c": 8.256}, "sites": [["Zn", "2a", 0, 0, 0], ["Be", "2c", 0, 0.5, 0.25], ["Si", "2b", 0, 0, 0.5], ["Si", "2d", 0, 0.5, 0.75], ["N", "8g", 0.219, 0.2311, 0.6336]], "relaxed_in": "r²SCAN", "starting_structure": "a calculated one from the Open Quantum Materials Database"}, "ground_state": {"method": "r²SCAN", "program": "our DFT code", "energy_above_hull_meV_per_atom": 51, "magnetic_order": "none"}, "notes_on_the_results": {"notes": ["The level (0/−1) isn't settled, since if the localised hole comes out too deep, it comes out too near the valence band. At the level (−1/−2) the hole is localised on a single N (one with 1 Be and 2 Si neighbours). Its energy is taken from the orbital that it empties, in the distorted cell with that orbital filled, since r²SCAN would spread it out, and moves with the valence-band top from r²SCAN to HSE06.", "At a charge of −2, its 4 nearest N (at first 1.98 Å away) move by under 0.05 Å on average. At a charge of 0, with two unpaired electrons and 68% of the atoms' spin on four N, its 4 nearest N (at first 1.98 Å away) move about 0.05 Å outwards. At a charge of +1, with one unpaired electron and 71% of the atoms' spin on four N, its 4 nearest N (at first 1.98 Å away) move about 0.05 Å outwards. At a charge of −1 the defect has the localised hole. 69% of its orbital is on one N, with 9% on another N nearby. The first N's 2 bonds to Si, of 1.70 Å, lengthen by between 0.06 and 0.08 Å, and its bond to Be, of 1.73 Å, lengthens by 0.10 Å.", "At a charge of +4 it or the atoms near it can rearrange, but the best such structure that was found seems to miss being stable by 0.01 eV (which isn't settled) where it comes nearest: one N atom nearby moves 2.1 Å, into the empty site, and then has 3 N at 1.54 to 1.68 Å.", "These energies put the crystal 51 meV per atom above its competing phases of other formulas, so it is taken as level with them, which narrows the chemical potentials' range or fixes them.", "At a charge of −1 the defect can capture an electron from the conduction-band bottom, which frees 2.58 eV. The atoms then move, by 1.0 amu^½ Å in mass-weighted distance, and give 0.78 eV to phonons, so the emission peaks at 1.81 eV. Of that relaxation, 0.20 eV is the correction for the cell's size, mostly for the ions' polarisation beyond it. The motion and its forces are only those within the cell. By the forces that set off that motion, the phonons' mean energy is 91 meV, and so the Huang–Rhys factor is 8.6. That makes the band 0.63 eV wide at half its height in the cold, and 0.64 eV at 300 K. The two states' parabolas cross 1.1 eV up, which is the classical barrier to capture without light. Any error in HSE06's gap passes into these energies. Stiff modes rule the phonons' mean energy, so the Huang–Rhys factor is a lower bound. In our tests in GaN, this method's emission peaks were 0.15 to 0.9 eV too low.", "This method gives each carrier all of its band edge's move from r²SCAN to HSE06, or none of it, though a carrier may really take a part. Carriers that several atoms near the defect share are given none, which may leave the calculated state too low at a charge of +3, +2, +1 and 0. So the energy at a charge of +3, +1 or 0 turns on that, and isn't settled. That leaves the list of stable charges and the levels (+1/0) and (0/−1) unsettled.", "Whether the perfect crystal traps a hole as deeply isn't known.", "These numbers aren't settled, and are only for information. The charges that came out stable are +1, 0, −1 and −2. With the Fermi level at the valence-band top, the formation energy came out at 4.37 eV at a charge of +3, 3.78 eV at +1 and 4.98 eV at 0. Counted from the valence-band top, the runs put the level (+1/0) at 1.20 eV and the level (0/−1) at 1.51 eV.", "N₂ is taken as no richer than at 1000 K and 1 bar, and all else is at 0 K. With the Fermi level less than 0.44 eV below the conduction-band bottom its energy is below zero, so it would form until it had pushed the Fermi level back. No growth is in equilibrium with so unstable a crystal. Its own atoms' chemical potentials are on average 0.05 eV higher than those that are used, and one element's may be many times that, which would shift the formation energies, but not the levels.", "The size correction reaches 2.8 eV, so the energy at a charge of +4 is less sure. Each charge's spin was chosen at a k-point that splits degenerate levels, and in PBEsol unless another came close there, so a higher one may be the true one. Only the nearest neighbours are listed, so longer bonds may be left out. HSE06 often makes so wide a gap too narrow, by a few tenths of an eV or, in the widest, by over 2 eV, so levels may lie further from one edge or both than is given, and one just inside the true gap may be missed. The edges' error also passes into the formation energies of charged states, and of those with a shallow or localised carrier."]}, "run_times": {"this_property": ["Our DFT code, r²SCAN single point (8 atoms, 128 k-points): 6 s on 4 vCPUs (Intel Xeon Platinum 8259CL).", "Our DFT code, HSE06 single point with band energies (8 atoms, 75 k-points, bands at 3 k-points): 19 s on 16 vCPUs (AMD EPYC).", "Our DFT code, r²SCAN single point with band energies (8 atoms, 245 k-points, bands at 4 k-points): 7 s on 4 vCPUs (AMD EPYC).", "Our DFT code, r²SCAN DFPT Γ-point phonons, permittivity and Born charges with their ground state (8 atoms, 128 k-points, further k-points of its own for the field's response): 12 s on 16 vCPUs (AMD EPYC).", "pydefect, finite-size charge corrections, 49 runs: 2 to 5 s each on 4 vCPUs, summing to 1.9 min.", "Its runs, timed or not, include those on the perfect crystal, and any on an element, but not those behind its hull of competing phases."]}}